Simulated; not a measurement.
{"material": "I4/mmm In(110) on P-4m2 InGaP₂(100) [zincblende (110)]", "family": "metals on semiconductors and insulators", "design": {"substrate": "InGaP2", "film": "In", "fit": 1}, "method": "One abrupt interface between two stoichiometric slabs in vacuum, at 0 K, with the film strained to the substrate. Indices are on the axes of each space group's standard setting. Each crystal was relaxed beforehand in r²SCAN+rVV10 in VASP. The learned potential PET-MAD ranked its faces and endings, and with D3 chose the arrangement, and but for magnetic metals and some other magnets set the film's thinning and inner displacements and each slab's far face, which DFT holds as they are. r²SCAN+rVV10 in our DFT code (PAW, 480 eV, dipole correction) relaxed up to 6 Å on each side of the interface, and the same atoms of each slab alone, for up to three pairs of endings. The values are those of the pair with the highest work of separation less the cost of its two cuts, which is the potential's less what the bare slabs gain in DFT. Band edges are those of the unstrained bulk crystals in HSE06, plus any spin–orbit shift from r²SCAN in VASP, lined up by the atoms' potentials in each slab's middle, and followed to the interface along any field there.", "check_against_measurements": {"summary": "The barriers were compared with published measurements on 249 pairs, whatever face was measured and with a pair's two barriers related by its measured gap, and were 0.45 eV off for electrons and 0.53 for holes (root mean square), with the largest misses on wide gaps. Their differences between two substrates under one metal beat predicting none, though for electrons only narrowly without the gaps of over 5 eV, but those between two metals on one substrate didn't: they were 0.44 eV off against 0.38, though 70% of those measured at 0.2 eV or more had the right sign. The works were compared with those of 62 pairs, mostly from liquid drops on ceramics or glass and then raised by 28% (the median by which the solid metals' calculated surface energies exceed their liquids' measured surface tensions), and were 0.76 J/m² too high on average, most of all on nitrides, SiC and diamond, and their differences were worse than predicting none (1.04 against 0.54 J/m²). The dipole is unchecked. Where two metals' barriers were calculated to differ by 0.65 eV or more, the measured difference was typically a third of that, so a ranking of metals is the calculation's, and may not hold in real contacts. The 25 electron barriers that were calculated at 0.6 eV or less, with 1.5 eV or more for holes, were 0.5 eV too low on average. About a fifth of the library was added after this comparison: most of its magnets, ordered alloys and semimetals, every crystal of over 24 atoms, and those with Pr, Nd or a noble gas. Eleven electron barriers with those metals, seven of them Cr's, were then 0.77 eV off, or 0.43 without Cr on BN, which was 2.2 eV too low. Three more were stopped unfinished.", "properties": {"electron barrier": {"bar": "missed, with an error in a change of substrate of 0.63 eV, against a bar of 0.40 and 1.31 for predicting no change", "least_change_taken_as_resolved": "0.65 eV"}, "hole barrier": {"bar": "missed, with an error in a change of substrate of 0.80 eV, against a bar of 0.40 and 1.71 for predicting no change", "least_change_taken_as_resolved": "0.8 eV"}}, "failed": {"a barrier's change between two metals on one substrate": "an error of 0.44 eV, against a bar of 0.40 and 0.38 for predicting no change", "work of separation": "an error in a change of 1.04 J/m², against a bar of 0.45 and 0.54 for predicting no change"}}, "warnings": ["Under this face, InGaP₂'s ordered cell has planes with unlike shares of In and Ga, where a random alloy's are alike. So its bare levels and the values belong to this ordering and ending, and needn't be the alloy's.", "InGaP₂ is a small ordered cell, which stands for a crystal whose mixed atoms are usually disordered. Its gap and band edges may differ from a random one's by a few tenths of an eV.", "Nothing tests how far the two crystals would react in time, or whether this interface could be grown. Other faces, endings or oxygen contents can give very different values."], "caution": "Some of these results are doubtful; see the notes after them.", "substrate": {"formula": "InGaP2", "space_group": "P-4m2", "face": "(100)", "cells_in_the_ending": 1, "outer_planes_before_relaxing": "GaP, InP at 2.0 Å", "on_the_relaxed_bare_face": "each element's outermost atom lies at a depth of 0.0 Å for P, 0.7 Å for Ga and 2.1 Å for In", "hse06_gap_eV": 1.78, "r2scan_rvv10_gap_without_spin_orbit_coupling_eV": 1.39, "spin_orbit_coupling_included": true, "bare_ionisation_energy_eV": 5.76, "bare_electron_affinity_eV": 3.98}, "film": {"formula": "In", "space_group": "I4/mmm", "face": "(110)", "cells_in_the_ending": 1, "outer_planes_before_relaxing": "In, In at 2.3 Å", "note": "The lattice lengths are the unstrained crystal's, and the bare levels the strained film's.", "bare_work_function_eV": 4.13}, "fit": "6 cells of In(110) on 3 of InGaP₂(100), with [1-11] along [011], in 68.2 Å² and 102 atoms; the film is strained by +4.8% and −1.7% in the plane and −2.4% along its normal", "values": {"electron_barrier_eV": 1.0, "hole_barrier_eV": 0.79, "work_of_separation_J_per_m2": 1.01, "shortest_distance_across_A": 2.57, "interface_dipole_eV": -0.84}, "standard_errors": {"electron_barrier_eV": 0.06, "hole_barrier_eV": 0.06, "interface_dipole_eV": 0.11, "shortest_distance_across_A": 0.01}, "definitions": {"electron_barrier_eV": "The substrate's conduction edge less the Fermi level.", "hole_barrier_eV": "The Fermi level less the substrate's valence edge.", "work_of_separation_J_per_m2": "The energy to part the interface into two relaxed slabs, with the film still strained.", "shortest_distance_across_A": "The shortest distance between an atom of the substrate and one of the film.", "interface_dipole_eV": "How far joining raises the film's levels against the substrate's, from where a common vacuum level puts them.", "standard_errors": "Rough allowances for tied endings, a field in a slab, charge in r²SCAN's bands or a semimetal's gap on the k-mesh. They aren't statistical, and leave out the method's own error."}, "search": ["the learned potential PET-MAD, with D3's dispersion, relaxed 32 placings of 2 pairs of endings, and has a work of separation of 1.01 J/m² for this one", "InGaP₂ ends, before relaxing and in one cell of its face, in GaP, InP at 2.0 Å", "InGaP₂'s indices are on its ordered cell's axes, and its (100) is the (110) face of its parent zincblende"], "other_endings": ["in the same DFT with InGaP₂ ending in InP, GaP at 2.0 Å, which ranks 0.00 J/m² behind: electron barrier 1.12 eV, hole barrier 0.66 eV, dipole −0.62 eV and work of separation 1.01 J/m², with a bare ionisation energy of 5.41 eV for InGaP₂ and In–P nearest across (its joined cell's furthest atom, of In, moved 1.44 Å; less sure, for a rearranged joined cell)", "another pair of endings ties with the first, in this ranking or in the potential's alone, so its values could have come first"], "bonding": "shortest distance across 2.57 Å (In–P, the film's atom first); contacts within 1.17 times their covalent radii and 0.7 Å of both atoms' shortest: In–P 4.4 per nm² at 2.57–2.58 Å, In–Ga 4.4 per nm² at 2.67–2.70 Å", "structure": {"cell_A": [[3.985, 5.709, 0.0], [-7.969, 5.709, 0.0], [0.0, 0.0, 48.0]], "symbols": "In P Ga P In P Ga P In P Ga P In P Ga P In P Ga P In P Ga P In P Ga P In P Ga P In P Ga P In P Ga P In P Ga P In P Ga P In P Ga P In P Ga P In P Ga P In P Ga P In P Ga P In P Ga P In In In In In In In In In In In In In In In In In In In In In In In In In In In In In In", "substrate_atoms": 72, "positions_from_the_learned_potential_A": [[-3.99, 5.31, 7.79], [-2.0, 9.66, 7.22], [-1.99, 8.55, 9.33], [-3.98, 7.24, 9.36], [-3.98, 5.7, 11.39], [-1.99, 9.84, 11.36], [-1.99, 8.56, 13.36], [-3.98, 7.26, 13.36], [-3.98, 5.71, 15.35], [-1.99, 9.87, 15.35], [-1.99, 8.56, 17.34], [-3.98, 7.26, 17.34], [-3.98, 5.71, 19.34], [-1.99, 9.87, 19.34], [-1.99, 8.56, 21.33], [-3.98, 7.26, 21.33], [-3.98, 5.71, 23.32], [-1.99, 9.87, 23.32], [-1.98, 8.56, 25.28], [-3.97, 7.26, 25.33], [-3.96, 5.74, 27.36], [-1.98, 9.93, 27.21], [-1.97, 8.65, 29.15], [-3.96, 7.35, 29.34], [-3.99, 11.01, 7.79], [1.99, 3.95, 7.22], [-5.98, 8.55, 9.33], [0.0, 1.53, 9.36], [-3.98, 11.41, 11.39], [1.99, 4.13, 11.36], [1.99, 2.85, 13.36], [-0.0, 1.55, 13.36], [0.0, 0.0, 15.35], [1.99, 4.16, 15.35], [1.99, 2.85, 17.34], [-0.0, 1.55, 17.34], [0.0, 0.0, 19.34], [1.99, 4.16, 19.34], [1.99, 2.85, 21.33], [-0.0, 1.55, 21.33], [0.0, 0.0, 23.32], [1.99, 4.16, 23.32], [-5.98, 8.55, 25.29], [-0.01, 1.55, 25.33], [3.97, 5.71, 27.34], [1.98, 4.15, 27.27], [1.97, 2.88, 29.25], [0.0, 1.52, 29.36], [-0.01, 5.31, 7.79], [-2.0, 3.95, 7.22], [-1.99, 2.84, 9.33], [0.0, 7.24, 9.36], [0.0, 5.7, 11.39], [-1.99, 4.13, 11.36], [-1.99, 2.85, 13.36], [-0.0, 7.26, 13.36], [0.0, 5.71, 15.35], [-1.99, 4.16, 15.35], [-1.99, 2.85, 17.34], [-0.0, 7.26, 17.34], [0.0, 5.71, 19.34], [-1.99, 4.16, 19.34], [-1.99, 2.85, 21.33], [-0.0, 7.26, 21.33], [0.0, 5.71, 23.32], [-1.99, 4.16, 23.32], [-2.01, 2.84, 25.29], [-0.01, 7.24, 25.33], [-0.02, 5.67, 27.31], [-2.01, 4.13, 27.29], [-2.01, 2.78, 29.22], [-0.05, 7.24, 29.28], [-4.8, 4.53, 40.78], [-2.48, 5.01, 38.5], [-4.81, 4.54, 36.22], [-2.42, 5.01, 34.3], [-5.54, 4.24, 31.48], [-2.15, 2.63, 40.78], [0.18, 3.1, 38.5], [-2.15, 2.63, 36.22], [0.02, 2.91, 33.76], [-2.37, 3.77, 31.67], [-7.46, 6.44, 40.78], [-5.14, 6.91, 38.5], [0.51, 0.73, 36.22], [-5.63, 6.4, 33.77], [0.05, 0.44, 31.73], [-2.81, 7.39, 40.78], [-0.49, 7.86, 38.5], [-2.81, 7.39, 36.22], [-0.71, 8.2, 33.83], [-3.41, 6.66, 31.76], [-0.16, 5.49, 40.78], [2.17, 5.96, 38.5], [-0.16, 5.49, 36.22], [1.83, 6.18, 33.89], [-0.35, 6.12, 31.58], [-5.47, 9.29, 40.78], [-3.14, 9.76, 38.5], [2.5, 3.58, 36.22], [-3.84, 9.09, 33.62], [1.8, 4.06, 31.64]], "relaxed_positions_A": [[-3.99, 5.31, 7.79], [-2.0, 9.66, 7.22], [-1.99, 8.55, 9.33], [-3.98, 7.24, 9.36], [-3.98, 5.7, 11.39], [-1.99, 9.84, 11.36], [-1.99, 8.56, 13.36], [-3.98, 7.26, 13.36], [-3.98, 5.71, 15.35], [-1.99, 9.87, 15.35], [-1.99, 8.56, 17.34], [-3.98, 7.26, 17.34], [-3.98, 5.71, 19.34], [-1.99, 9.87, 19.34], [-1.99, 8.56, 21.33], [-3.98, 7.26, 21.33], [-3.98, 5.71, 23.32], [-1.99, 9.87, 23.32], [-1.98, 8.55, 25.28], [-3.97, 7.24, 25.35], [-3.95, 5.72, 27.39], [-1.97, 9.91, 27.21], [-1.94, 8.62, 29.15], [-3.95, 7.34, 29.37], [-3.99, 11.01, 7.79], [1.99, 3.95, 7.22], [-5.98, 8.55, 9.33], [0.0, 1.53, 9.36], [-3.98, 11.41, 11.39], [1.99, 4.13, 11.36], [1.99, 2.85, 13.36], [0.0, 1.55, 13.36], [0.0, 0.0, 15.35], [1.99, 4.16, 15.35], [1.99, 2.85, 17.34], [0.0, 1.55, 17.34], [0.0, 0.0, 19.34], [1.99, 4.16, 19.34], [1.99, 2.85, 21.33], [0.0, 1.55, 21.33], [0.0, 0.0, 23.32], [1.99, 4.16, 23.32], [-5.97, 8.54, 25.3], [-0.01, 1.54, 25.34], [3.97, 5.68, 27.34], [1.99, 4.13, 27.28], [1.97, 2.87, 29.29], [0.01, 1.5, 29.36], [-0.01, 5.31, 7.79], [-2.0, 3.95, 7.22], [-1.99, 2.84, 9.33], [0.0, 7.24, 9.36], [0.0, 5.7, 11.39], [-1.99, 4.13, 11.36], [-1.99, 2.85, 13.36], [0.0, 7.26, 13.36], [0.0, 5.71, 15.35], [-1.99, 4.16, 15.35], [-1.99, 2.85, 17.34], [0.0, 7.26, 17.34], [0.0, 5.71, 19.34], [-1.99, 4.16, 19.34], [-1.99, 2.85, 21.33], [0.0, 7.26, 21.33], [0.0, 5.71, 23.32], [-1.99, 4.16, 23.32], [-2.0, 2.84, 25.29], [-0.0, 7.23, 25.33], [-0.01, 5.65, 27.3], [-2.0, 4.12, 27.29], [-1.99, 2.76, 29.23], [-0.03, 7.21, 29.27], [-4.84, 4.78, 40.87], [-2.52, 5.25, 38.59], [-4.84, 4.78, 36.32], [-2.46, 5.24, 34.3], [-5.54, 4.28, 31.45], [-2.18, 2.87, 40.87], [0.14, 3.34, 38.59], [-2.18, 2.87, 36.32], [-0.11, 2.95, 33.75], [-2.37, 3.77, 31.66], [-7.5, 6.68, 40.87], [-5.17, 7.15, 38.59], [0.47, 0.97, 36.32], [-5.74, 6.47, 33.76], [0.01, 0.39, 31.69], [-2.85, 7.63, 40.87], [-0.52, 8.1, 38.59], [-2.85, 7.63, 36.32], [-0.65, 8.29, 33.81], [-3.4, 6.67, 31.79], [-0.19, 5.73, 40.87], [2.13, 6.2, 38.59], [-0.19, 5.73, 36.32], [1.91, 6.16, 33.96], [-0.34, 6.15, 31.6], [-5.5, 9.53, 40.87], [-3.18, 10.01, 38.59], [2.46, 3.83, 36.32], [-3.84, 9.18, 33.65], [1.76, 4.06, 31.68]], "largest_force_eV_per_A": 0.032}, "notes_on_the_results": {"known_limit": "Against measurements of liquid metals on crystals with a gap, this method's works of separation did worse than predicting no change. They are those of ideal, clean faces, and can be many times the measured ones, above all on diamond, SiC and nitrides. ", "warnings": ["The calculated cell of In differs in shape from its measured one by over 5%, so the fit and the strains may not be the real crystal's.", "In the joined cell, through much of the slab of In, some distances between neighbours have changed by about 0.4 Å beyond any strain, so it may no longer have the structure that is named."]}, "run_times": ["structure search with the learned potential PET-MAD and D3 (102 atoms): 161 s on 16 vCPUs (AMD EPYC).", "r²SCAN+rVV10 potentials and edges of a bulk crystal in our DFT code (4 atoms): 5 s on 16 vCPUs (AMD EPYC).", "HSE06 band edges of a bulk crystal in our DFT code (4 atoms): 8 s on 16 vCPUs (AMD EPYC).", "r²SCAN+rVV10 relaxation of a slab in our DFT code, 5 runs (30 to 102 atoms): 35 to 234 s each on 16 vCPUs (AMD EPYC, Intel Xeon).", "r²SCAN+rVV10 single point of a slab in our DFT code, 5 runs (30 to 102 atoms): 24 to 220 s each on 16 vCPUs (AMD EPYC, Intel Xeon)."]}